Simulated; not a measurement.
{"formula": "Zr2CuGa3", "space_group": "P6_3/mmc", "property": "relaxed structure and formation energy", "method": {"name": "r²SCAN", "program": "dft", "known_error": "On alloys and other crystals with few anions or none in our tests, it missed measured formation enthalpies by 0.05 eV per atom and volumes by 1.5% on average. Its competing phases and elements may have used any of our builds. Put on one zero, their energies agreed within 0.13 meV per atom in nine of ten, but about one magnetic run in fifty ended in another state."}, "notes": ["A learned potential took the relaxation's first steps, and DFT finished it. No distortion of lower symmetry was looked for, except any that an order of spins or orbitals brings, so the crystal may be unstable against one.", "The hull is built from a list of measured and predicted phases of these elements, in the same method. Most of those were relaxed by a learned potential and then loosely by DFT, which in a few left the potential's cell as it was.", "In our tests the cohesive energies of 22 transition metals missed by 0.4 eV per atom on average, and a compound carries its elements' errors in proportion.", "The states at the Fermi level are averaged over about 0.1 eV.", "The formation energy is relative to ω-Zr (lower in r²SCAN than its usual form), fcc Cu and α-Ga."], "caution": "Some of these results are doubtful; see the notes after them.", "values": {"formation_energy_eV_per_atom": -0.543, "energy_above_hull_meV_per_atom": 52, "cohesive_energy_eV_per_atom": 4.51, "band_gap_eV": 0.0, "states_at_fermi_level_per_eV_per_atom": 0.49, "unenhanced_sommerfeld_coefficient_mJ_per_K2_per_mol_of_atoms": 1.16, "density_g_per_cm3": 7.66, "volume_Å3_per_atom": 16.45, "magnetic_order": "ferromagnetic", "kind_of_order_is_decided_in_this_method": false, "net_moment_μB_per_formula_unit": 1.21, "dimensions_of_bonding": 3, "is_polar": false, "nearest_neighbours_Å": {"Cu–Ga": 2.57, "Zr–Zr": 2.98}, "neighbours": {"Zr": "4 Zr (1 at 2.98 and 3 at 3.24 Å), 9 Ga (3 at 3.01 and 6 at 3.03 Å) and 3 Cu at 3.10 Å", "Cu": "6 Ga at 2.57 Å and 6 Zr at 3.10 Å [icosahedron]", "Ga": "2 Cu at 2.57 Å, 4 Ga (2 at 2.59 and 2 at 2.68 Å) and 6 Zr (2 at 3.01 and 4 at 3.03 Å) [icosahedron]"}, "lowest_mixture_of_other_formulas": [{"formula": "Zr3Cu4Ga4", "space_group": "Immm", "share_of_atoms": 0.458, "formation_energy_eV_per_atom": -0.483, "structure_is_from": "Alexandria"}, {"formula": "Zr3Ga5", "space_group": "Cmcm", "share_of_atoms": 0.333, "formation_energy_eV_per_atom": -0.673, "structure_is_from": "the Materials Project"}, {"formula": "Zr2Ga3", "space_group": "Fdd2", "share_of_atoms": 0.208, "formation_energy_eV_per_atom": -0.686, "structure_is_from": "the Materials Project"}], "energy_above_that_mixture_meV_per_atom": 45}, "structure": {"cell": {"a": 5.272, "c": 8.198}, "sites": [["Zr", "4f", "1/3", "2/3", 0.0684], ["Cu", "2a", 0, 0, 0], ["Ga", "6h", 0.8303, 0.6606, 0.25]], "relaxed_in": "r²SCAN", "before_relaxation": {"source": "a calculated one from the Alexandria database", "space_group": "P6_3/mmc", "cell": {"a": 5.305, "c": 8.266}, "sites": [["Zr", "4f", "1/3", "2/3", 0.0686], ["Cu", "2a", 0, 0, 0], ["Ga", "6h", 0.8298, 0.6596, 0.25]]}}, "notes_on_the_results": {"notes": ["The crystal lies 52 meV per atom above another structure of this formula, one from the Materials Project in space group Cm. That structure has a formation energy of −0.595 eV per atom and 16.8 Å³ per atom, and is listed with 6 atoms in its primitive cell. On its own mesh of k-points, that structure's gap is zero in r²SCAN.", "The magnetic order is undecided, since the lowest states are too close to rank with confidence. DFT often gives a metal weak moments that the real one lacks, so this one's may not be real."]}, "run_times": {"relaxation_and_ground_state": ["The learned potential PET-MAD, first guess at the structure, which DFT may not use (12 atoms): 13 s on 4 vCPUs (Intel Xeon).", "r²SCAN single point, 7 runs (12 atoms): from 15 s (245 k-points, light settings) to 57 s (245 k-points, spin-polarised, light settings) on 4 vCPUs (Intel Xeon), summing to 3.6 min.", "r²SCAN single point, 5 runs (spin-polarised): from 14 s (24 atoms, 120 k-points, light settings) to 2.8 min (24 atoms, 300 k-points) on 16 vCPUs, summing to 4.6 min.", "r²SCAN relaxation (12 atoms, 245 k-points, spin-polarised, 5 steps): 22 s on 16 vCPUs (Intel Xeon).", "r²SCAN single point (12 atoms, 245 k-points, spin-polarised, light settings): 1.7 min on 4 vCPUs (Intel Xeon).", "r²SCAN single point (24 atoms, 120 k-points, spin-polarised, light settings): 26 s on 16 vCPUs (AMD EPYC).", "r²SCAN single point with band energies (12 atoms, 600 k-points, bands at 125 k-points, spin-polarised): 37 s on 16 vCPUs (Intel Xeon).", "Together these used 2.0 vCPU-hours."]}}